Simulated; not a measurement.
{"formula": "Ca2CrWO6", "space_group": "P-1", "property": "phonon spectrum", "method": {"name": "harmonic phonons by finite displacements in r²SCAN+U", "program": "Our DFT code for the forces and phonopy 4.13 for the interpolation, with our own scripts for the force constants and sums", "known_error": "In our tests of r²SCAN, 11 of 136 crystals with a measured structure had an imaginary mode, and in 7 crystals whose lowest mode was at 20i to 73i cm⁻¹, VASP's lay within 9 cm⁻¹ of it."}, "notes": ["The force constants are from frozen waves at 8 distinct wavevectors, on a superlattice that is at least 10 Å across.", "The LO–TO splitting is from Born charges and ε∞ found by perturbation theory in our DFT code with PBEsol+U, on the crystal as relaxed in PBEsol+U, with a U of 2.8 eV on Cr and 6.2 eV on W, so the longitudinal modes and the highest frequency are less sure than the rest.", "The zone's boundary is listed only where a wave doubles the cell.", "The dispersion's lines are in the reciprocal axes of the conventional cell, and run from Γ up to the wave that doubles the primitive cell. A point with * is interpolated, which is least sure for the lowest branches, and can make a real mode imaginary. At ζ = 0 the longitudinal modes have their shift for that direction.", "A negative frequency is an imaginary one.", "Wavevectors q are in the reciprocal axes of the conventional cell.", "The values leave out spin–orbit coupling.", "The remaining notes are on the crystal's structure and ground state.", "The gap in r²SCAN+U may be too narrow, but a U on Mo or W can also open a gap in a crystal that is really a metal.", "The magnetic orders were compared without spin–orbit coupling, which is strong on W, and can change which is lowest.", "r²SCAN+U can choose the wrong magnetic order, or give one to a crystal that really has none."], "caution": "Some of these results are doubtful; see the notes after them.", "values": {"has_imaginary_modes": true, "most_imaginary_frequency_cm-1": -120, "most_imaginary_at": "q = (1/2, 1/2, 0)", "highest_frequency_cm-1": 845, "optical_frequencies_at_gamma_cm-1": [90, 104, 119, 190, 202, 204, 224, 228, 250, 275, 294, 297, 308, 315, 353, 369, 369, 377, 402, 405, 433, 557, 580, 638, 639, 663, 845], "frequencies_at_zone_boundary_cm-1": {"q = (1/2, 1/2, 0)": [-120, 88, 105, 143, 151, 161, 164, 189, 194, 203, 230, 235, 259, 271, 319, 323, 332, 353, 362, 373, 413, 436, 454, 486, 545, 575, 633, 663, 748, 841], "q = (1/2, 0, 0)": [56, 110, 123, 136, 138, 146, 166, 182, 210, 211, 226, 249, 261, 269, 291, 313, 332, 358, 363, 379, 403, 406, 467, 496, 596, 617, 625, 647, 789, 834], "q = (0, 1/2, 1/2)": [71, 102, 120, 134, 141, 187, 198, 198, 203, 230, 241, 253, 265, 288, 306, 308, 313, 345, 369, 379, 409, 415, 443, 452, 588, 620, 634, 660, 788, 834], "q = (0, 1/2, 0)": [78, 93, 106, 137, 140, 151, 167, 183, 204, 220, 232, 237, 257, 282, 299, 302, 323, 361, 369, 384, 388, 398, 477, 490, 592, 615, 620, 652, 795, 837], "q = (1/2, 0, 1/2)": [82, 97, 109, 132, 137, 193, 197, 202, 206, 222, 227, 254, 262, 298, 314, 319, 320, 329, 370, 377, 410, 427, 438, 448, 589, 624, 634, 663, 784, 827], "q = (1/2, 1/2, 1/2)": [87, 99, 129, 148, 150, 152, 164, 171, 186, 222, 261, 264, 269, 286, 296, 308, 317, 344, 360, 388, 422, 427, 452, 495, 551, 584, 622, 656, 773, 837], "q = (0, 0, 1/2)": [96, 107, 135, 140, 157, 163, 167, 178, 180, 220, 250, 255, 259, 284, 289, 302, 325, 335, 351, 384, 415, 421, 440, 493, 554, 575, 624, 631, 770, 831]}, "dispersion_cm-1": {"(ζ, 0, 0)": {"ζ = 0": [0, 0, 0, 90, 104, 120, 194, 202, 204, 224, 228, 254, 279, 294, 302, 308, 337, 354, 369, 370, 389, 405, 433, 467, 575, 603, 639, 663, 762, 845], "ζ = 1/4*": [39, 73, 110, 115, 124, 155, 165, 186, 198, 207, 214, 262, 278, 280, 300, 313, 321, 358, 371, 375, 391, 415, 444, 485, 582, 604, 637, 659, 773, 842], "ζ = 1/2": [56, 110, 123, 136, 138, 146, 166, 182, 210, 211, 226, 249, 261, 269, 291, 313, 332, 358, 363, 379, 403, 406, 467, 496, 596, 617, 625, 647, 789, 834]}, "(0, ζ, 0)": {"ζ = 0": [0, 0, 0, 90, 104, 119, 196, 202, 204, 228, 228, 250, 280, 294, 308, 312, 323, 369, 369, 374, 379, 405, 433, 478, 572, 587, 639, 663, 776, 845], "ζ = 1/4*": [55, 74, 99, 107, 127, 158, 178, 188, 195, 202, 213, 246, 273, 294, 303, 316, 327, 355, 372, 378, 381, 406, 454, 486, 578, 598, 634, 659, 784, 843], "ζ = 1/2": [78, 93, 106, 137, 140, 151, 167, 183, 204, 220, 232, 237, 257, 282, 299, 302, 323, 361, 369, 384, 388, 398, 477, 490, 592, 615, 620, 652, 795, 837]}, "(0, 0, ζ)": {"ζ = 0": [0, 0, 0, 90, 104, 140, 190, 202, 204, 228, 228, 250, 275, 295, 308, 313, 323, 356, 369, 376, 384, 405, 433, 456, 557, 630, 639, 663, 754, 845], "ζ = 1/4*": [62, 73, 117, 129, 143, 161, 175, 189, 201, 209, 216, 258, 260, 290, 297, 305, 313, 355, 363, 383, 393, 413, 439, 471, 553, 622, 627, 637, 768, 837], "ζ = 1/2": [96, 107, 135, 140, 157, 163, 167, 178, 180, 220, 250, 255, 259, 284, 289, 302, 325, 335, 351, 384, 415, 421, 440, 493, 554, 575, 624, 631, 770, 831]}}, "density_of_states": {"bin_width_cm-1": 50, "percent_of_modes": [0, 5, 11, 11, 10, 10, 10, 10, 6, 5, 0, 5, 7, 2, 0, 3, 3], "percent_imaginary": 0.6}, "mean_frequency_cm-1": null, "zero_point_energy_meV_per_atom": null, "vibrational_entropy_J_per_K_mol_atoms": null, "isochoric_heat_capacity_J_per_K_mol_atoms": null}, "structure": {"cell": {"a": 5.406, "b": 5.42, "c": 5.432, "alpha": 119.19, "beta": 119.31, "gamma": 90.79}, "sites": [["Ca", "2i", 0.2609, 0.7632, 0.5059], ["Cr", "1a", 0, 0, 0], ["W", "1e", 0.5, 0.5, 0], ["O", "2i", 0.158, 0.6608, 0.9164], ["O", "2i", 0.297, 0.202, 0.4967], ["O", "2i", 0.3068, 0.2035, 0.0013]], "relaxed_in": "r²SCAN+U (U = 1 eV on Cr and 3 eV on W)", "starting_structure": "a calculated one from the Materials Project"}, "ground_state": {"method": "r²SCAN+U", "program": "our DFT code", "energy_above_hull_meV_per_atom": 42, "magnetic_order": "antiferromagnetic"}, "notes_on_the_results": {"notes": ["There are imaginary modes at 1 of the 8 wavevectors that were calculated. The lowest calculated mode is 120i cm⁻¹ at q = (1/2, 1/2, 0). It has 64% of its kinetic energy on O and 36% on Ca. O moves furthest. So the crystal would distort at 0 K, unless zero-point motion prevents it. Heat can make such a structure stable, which harmonic phonons can't show.", "The optical frequencies at Γ are without the shift of the longitudinal modes, which takes none above the highest.", "The sums over the modes don't count as values, since they need every mode to be real. With every imaginary mode, which is 0.6% of all, taken as a real one of the same size, the sums over the zone give a mean frequency of 346 cm⁻¹, a zero-point energy of 64.3 meV per atom, and at 298 K an entropy of 20.0 and a heat capacity of 19.4 J/(K·mol of atoms). The lowest gap in the spectrum runs from 501 to 545 cm⁻¹.", "The forces are those of its calculated antiferromagnetic order at 0 K.", "The remaining notes are on the crystal's structure and ground state.", "The crystal's relaxation moved far from the starting structure.", "The crystal's relaxation began in space group P1 with 10 atoms in the primitive cell, and ended within 0.03 Å of the higher symmetry of space group P-1.", "Another structure of this formula, one from the Materials Project in space group P2_1/c, lies 18 meV per atom below the crystal.", "The lowest calculated mixture of competing phases rests on the fitted energy of W, with which that metal's compounds are usually off by 0.1 eV for each of its atoms, and seldom by over 0.3. Alloys and other metal-rich compounds of W are left out in r²SCAN+U, and one of them might lower the mixture."]}, "run_times": {"this_property": ["Our DFT code, r²SCAN+U single point, 151 runs (spin-polarised): from 23 s (20 atoms, 256 k-points) to 5.2 min (40 atoms, 128 k-points) on 16 vCPUs, summing to 4.6 h.", "Our DFT code, PBEsol+U single point, 4 runs (20 atoms, spin-polarised): from 11 s (24 k-points, light settings) to 34 s (36 k-points) on 4 vCPUs (Intel Xeon), summing to 85 s.", "Our DFT code, PBEsol+U single point (20 atoms, 180 k-points, spin-polarised): 10 s on 16 vCPUs (AMD EPYC).", "Our DFT code, PBEsol+U search for the lowest filling of the orbitals, 2 runs (20 atoms, 12 k-points, spin-polarised, light settings): 12 s to 1.8 min each on 4 vCPUs (Intel Xeon).", "Our DFT code, PBEsol+U relaxation (20 atoms, 36 k-points, spin-polarised, 9 steps): 32 s on 16 vCPUs (Intel Xeon).", "Our DFT code, PBEsol+U single point with band energies, 2 runs (20 atoms, 180 k-points, spin-polarised): 13 s (bands at 47 k-points) and 19 s (bands at 154 k-points) on 16 vCPUs (AMD EPYC).", "Our DFT code, PBEsol+U DFPT permittivity and Born charges with their ground state (20 atoms, 96 k-points, further k-points of its own for the field's response, spin-polarised): 58 s on 16 vCPUs (AMD EPYC).", "phonopy, phonon spectrum and thermal properties from given force constants (10 atoms): 6 s on 4 vCPUs (AMD EPYC).", "phonopy, phonon density of states from given force constants (10 atoms): 3 s on 4 vCPUs (AMD EPYC).", "phonopy, phonon dispersion from given force constants (10 atoms): 2 s on 4 vCPUs (AMD EPYC).", "Together these used 74 vCPU-hours."]}}